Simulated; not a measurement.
{"formula": "C11H15BF2", "space_group": "P-1", "property": "orbital make-up of the electronic states", "method": {"name": "r²SCAN+rVV10, with Löwdin's projections of the states", "program": "our DFT code", "known_error": "In our tests on 61 crystals, our DFT code and VASP agreed within 0.05 eV on a centre and 1 point on a share nine times in ten, but another choice of orbitals often changes a share by 10 to 60% of itself, and typically moves a centre by 0.1 eV, or by 0.3 for an early metal's d and 0.7 for a metal's p."}, "notes": ["Our DFT code projects the states on free atoms' orbitals, made orthogonal by Löwdin's method, and our own script averages over energy, so counts and shares are approximate.", "A shell's centre is the mean energy of the middle 80% of its filled states, over all its element's atoms, and its marks are the means around their 10% and 90% points. Its count includes its share of the bonds, so a formally empty shell has one too.", "What a shell has below the lowest energy that is counted, as in the 2s bands of N, O and F, is left out, so its count can be short.", "Energies are from the valence-band top, and states are counted down to −12 eV. A shell may have gaps between its marks, so its centre is a mean and needn't be a level. Weight in a distant band can pull a mark far out, and the centre too.", "The shares of the highest filled and the lowest empty state are means over any states that are degenerate with them. Those within 0.3 eV can differ, since a flatter band nearby can outweigh that state.", "The rest of the states lies in shells that aren't named, such as most elements' outer s, or in no orbital, as between the atoms.", "The remaining notes are on the crystal's structure and ground state.", "In a crystal of molecules, the gap in r²SCAN+rVV10 was typically 35 to 45% narrower than by G₀W₀ in our tests."], "caution": "The crystal's structure or ground state is in some doubt; see the notes after the results.", "structure": {"cell": {"a": 5.672, "b": 8.977, "c": 10.57, "alpha": 67.92, "beta": 85.69, "gamma": 71.64}, "sites": [["C", "2i", 0.0739, 0.3942, 0.2219], ["C", "2i", 0.0764, 0.8954, 0.7133], ["C", "2i", 0.1003, 0.1365, 0.1873], ["C", "2i", 0.1117, 0.6331, 0.6846], ["C", "2i", 0.1684, 0.5422, 0.192], ["C", "2i", 0.1654, 0.0466, 0.6802], ["C", "2i", 0.1756, 0.2812, 0.1551], ["C", "2i", 0.1819, 0.7802, 0.6493], ["C", "2i", 0.2421, 0.5049, 0.6224], ["C", "2i", 0.3685, 0.3166, 0.0522], ["C", "2i", 0.3705, 0.814, 0.5432], ["H", "2i", 0.0896, 0.1175, 0.7456], ["H", "2i", 0.0844, 0.6464, 0.0967], ["H", "2i", 0.1163, 0.1334, 0.5739], ["H", "2i", 0.1321, 0.5922, 0.2731], ["H", "2i", 0.2271, 0.38, 0.6826], ["H", "2i", 0.1682, 0.5418, 0.5183], ["H", "2i", 0.305, 0.4469, 0.9788], ["H", "2i", 0.3343, 0.9492, 0.4875], ["H", "2i", 0.369, 0.5063, 0.1805], ["H", "2i", 0.3683, 0.0076, 0.6924], ["H", "2i", 0.4396, 0.4922, 0.6153], ["H", "2i", 0.3687, 0.7581, 0.468], ["H", "2i", 0.4134, 0.2343, -0.0056], ["H", "2i", 0.4401, 0.2367, 0.4107], ["H", "2i", 0.458, 0.6987, 0.8983], ["B", "2i", 0.2201, 0.007, 0.1187], ["F", "2i", 0.227, 0.0476, 0.9835], ["F", "2i", 0.328, 0.8437, 0.1909]], "relaxed_in": "r²SCAN+rVV10", "starting_structure": "a measured one from the Crystallography Open Database"}, "values": {"filled_shells": {"C 2p": {"electrons_per_atom": 3.0, "centre_eV": -4.74, "lower_mark_eV": -8.5, "upper_mark_eV": -1.6}, "H 1s": {"electrons_per_atom": 0.7, "centre_eV": -5.13, "lower_mark_eV": -9.8, "upper_mark_eV": -3.0}, "B 2p": {"electrons_per_atom": 1.0, "centre_eV": -7.25, "lower_mark_eV": -9.6, "upper_mark_eV": -3.2}, "F 2p": {"electrons_per_atom": 5.5, "centre_eV": -6.71, "lower_mark_eV": -9.2, "upper_mark_eV": -4.7}}, "shares_within_0.3_eV_of_the_valence_band_top_percent": {"C 2p": 88, "H 1s": 11, "the rest": 1}, "shares_within_0.3_eV_of_the_conduction_band_bottom_percent": {"C 2p": 60, "B 2p": 25, "F 2p": 5, "H 1s": 5, "the rest": 5}, "shares_of_the_highest_filled_state_percent": {"C 2p": 88, "H 1s": 11, "the rest": 1}, "shares_of_the_lowest_empty_state_percent": {"C 2p": 63, "B 2p": 21, "H 1s": 5, "F 2p": 5, "the rest": 5}}, "ground_state": {"method": "r²SCAN+rVV10", "program": "our DFT code", "energy_above_hull_meV_per_atom": 67, "magnetic_order": "none"}, "notes_on_the_results": {"notes": ["The remaining notes are on the crystal's structure and ground state.", "Its volume ends 8% smaller and its cell's a ends 6% shorter than in the measured structure from which it began. The calculation leaves out thermal and zero-point expansion."]}, "run_times": {"this_property": ["Our DFT code, r²SCAN+rVV10 single point with density of states (58 atoms, 60 k-points, 462-point k-mesh for the density of states): 97 s on 16 vCPUs (AMD EPYC)."]}}